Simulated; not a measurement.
{"formula": "CuZnSi2O6", "space_group": "C2/c", "property": "magnetic ground state among collinear orders", "method": {"name": "r²SCAN+U (U = 3 eV on Cu)", "program": "dft", "known_error": "It can choose the wrong order, or give one to a crystal that really has none, and on three antiferromagnets of divalent Cu in our tests, r²SCAN with a U made the strongest coupling 1.3 to 1.9 times the measured one. Its competing phases and elements may have used any of our builds. Put on one zero, their energies agreed within 0.13 meV per atom in nine of ten, but about one magnetic run in fifty ended in another state."}, "notes": ["The moments are spins alone, and a site's is that within a sphere whose radius is about 0.4 of its atom's shortest bond.", "A label such as O1 counts that element's sites, in the structure's order.", "In our tests on ten oxides and oxychlorides of divalent Cu, the gap in r²SCAN with a U missed measured ones by 0.4 eV on average, and was from 1.0 too narrow to 0.4 too wide."], "caution": "Some of these results are doubtful; see the notes after them.", "values": {"magnetic_order": "antiferromagnetic", "kind_of_order_is_decided_in_this_method": true, "net_moment_μB_per_formula_unit": 0.0, "site_moments_μB": {"Cu": [0.76, -0.76], "O1": [0.03, -0.03]}, "list_of_orders": [{"order": "spins opposed in none of the Cu–Cu pairs at 3.24 Å and all at 5.36 Å", "energy_meV_per_magnetic_atom": -1.0}, {"order": "the ground state's order (spins opposed in all of the Cu–Cu pairs at 3.24 Å and all at 5.36 Å)", "energy_meV_per_magnetic_atom": -0.8}, {"order": "spins opposed in half of the Cu–Cu pairs at 3.24 Å and all at 5.36 Å", "energy_meV_per_magnetic_atom": -0.8}, {"order": "spins opposed in none of the Cu–Cu pairs at 3.24 Å and half at 5.36 Å", "energy_meV_per_magnetic_atom": -0.5}, {"order": "parallel spins", "energy_meV_per_magnetic_atom": 0}]}, "structure": {"cell": {"a": 9.839, "b": 9.277, "c": 5.236, "beta": 112.2}, "sites": [["Cu", "4e", 0, 0.103, 0.25], ["Zn", "4e", 0, 0.7631, 0.25], ["Si", "8f", 0.1992, 0.4141, 0.2417], ["O", "8f", 0.1208, 0.0899, 0.634], ["O", "8f", 0.1229, 0.2615, 0.1273], ["O", "8f", 0.148, 0.4714, 0.4854]], "relaxed_in": "r²SCAN+U (U = 3 eV on Cu)", "starting_structure": "a calculated one from the Materials Project"}, "ground_state": {"method": "r²SCAN+U", "program": "dft", "energy_above_hull_meV_per_atom": 39}, "notes_on_the_results": {"notes": ["By their coarse meshes of k-points, the list's energies can be several meV off.", "Spins are opposed in all of the Cu–Cu pairs at 3.24 Å. The spins form alternating (001) layers, 2.4 Å apart.", "This is the lowest state found from 11 collinear starts. The list's distances and energies, per Cu, are from rougher runs with fewer k-points, on the structure relaxed from parallel spins. With the full k-points, and relaxed only where that promised a gain, this state lies 0.8 meV per Cu below parallel spins. Relaxing this order promised next to no gain, so its structure is the one to which the parallel start relaxed. The order that is lowest in the list has no final run to set against this one, so the pattern of the opposed spins is in doubt. The list leaves out further states, from −0.4 up.", "The electrons with a U may settle in several states, and this is the lowest that a search found in this cell."]}}